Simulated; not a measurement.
{"material": "GeH on BiTeBr", "family": "stacked monolayers of unlike semiconductors", "design": {"first": "BiTeBr", "second": "GeH"}, "what": "The band offsets of one monolayer on another. The barrier for an electron is the second sheet's conduction edge less the first's, and for a hole the first's valence edge less the second's. Where a sheet's two faces are of different elements, the one named last faces the other sheet. A polar sheet's free structure may be given either way up. No sheet's stability was tested. Structures are Cartesian, in Å.", "method": "The programs are VASP 6.6.1 (our patched build r9) and our DFT code, both without spin polarisation. Each free sheet is relaxed in r²SCAN+rVV10 in VASP, within its structure type, after a rough relaxation in PBEsol. Its band edges against the vacuum are from HSE06 in VASP, plus a shift by spin–orbit coupling. Its r²SCAN edges, which are given for comparison, are also VASP's, without the coupling. For BiTeBr, the spin–orbit shift is the difference between HSE06's bands with and without the coupling, in our DFT code. That sheet's bands are then interpolated onto a finer k-mesh, with the help of r²SCAN's bands with the coupling, also from our DFT code. The rise in the vacuum level across BiTeBr is from HSE06 in VASP, plus what the coupling adds to it in our DFT code's HSE06. For GeH, the spin–orbit shift is from r²SCAN in VASP. A slightly strained common cell gives the spacing, the binding and the dipole that joining makes, which is added to the offsets. The stack is relaxed in r²SCAN+rVV10 in VASP, with no dipole correction, and then in our DFT code, with a dipole correction, to forces of 0.03 eV/Å. Its binding and dipole are from single points in r²SCAN+rVV10 in our DFT code, with a dipole correction and without spin–orbit coupling. The common cell stands for a twisted or incommensurate stack, on which the spacing and binding depend. The sheets' mixing of states and screening of each other are left out, as are excitons, and an alloy is one ordered cell. The check against measurements used only VASP, with spin–orbit shifts from r²SCAN, so the steps in our DFT code are untested against measurement.", "check_against_measurements": {"summary": "No barrier for electrons was scored against a measurement in this family. Five between dichalcogenides of Mo, W or Pt were missed by 0.07 eV on average (Baranowski 2017, Li 2021, Catanzaro 2023, Zhao 2024, Zhang 2025). The one that was found for another sheet, from MoS₂ into BN, is converted from two measurements for holes that disagree (Xing 2020, Huberich 2026), and the calculation is 1.3 eV under their mean. The barrier for holes failed its check, mostly through doubtful measurements that it missed by up to 2.8 eV, as from WSe₂ into SnS₂ (Zribi 2019). It was 0.4 to 0.5 eV too small into BN from three dichalcogenides (Ulstrup 2019, Sushko 2020, Magorrian 2022), and 0.4 too large from MoSe₂ into PbI₂ (Xiao 2020). From WS₂ into GaS it is 0.97 eV, against 0.58 for stoichiometric GaS and 0.92 for a sulphur-poor film (Lu 2021). The least change below is a guess from those misses. No binding energy was checked.", "properties": {"barrier for electrons": {"bar": "unchecked", "least_change_taken_as_resolved": "0.6 eV"}}, "failed": {"barrier for holes": "an error in a change of 1.12 eV, against a bar of 0.35 and 1.07 for predicting no change, mostly through three doubtful measurements among nine"}}, "caution": "Some of these results are doubtful; see the notes after them.", "first": {"name": "BiTeBr", "formula": "BiTeBr", "structure_type": "octahedra, like CdI₂", "edges_against_the_facing_vacuum_eV": {"r2SCAN": {"valence": -6.791, "conduction": -4.794}, "HSE06": {"valence": -7.059, "conduction": -4.787}, "HSE06_with_spin_orbit_shift": {"valence": -6.918, "conduction": -5.692}}, "edges_in_this_cell's_zone": ["0.24 Å⁻¹ from Γ", "Γ"], "gap_eV": 1.226, "least_direct_gap_eV": 1.325, "vacuum_rise_from_far_to_facing_side_eV": 1.069, "before_relaxing": {"symbols": ["Br", "Bi", "Te"], "cell": [[4.0326, 0.0, 0.0], [-2.0163, 3.492334, 0.0], [0.0, 0.0, 17.483081]], "positions": [[0.0, 2.328223, 7.0], [0.0, 0.0, 8.591157], [2.0163, 1.164111, 10.483081]]}, "relaxed": {"symbols": ["Br", "Bi", "Te"], "cell": [[4.280194, 0.0, 0.0], [-2.140097, 3.706757, 0.0], [0.0, 0.0, 17.579722]], "positions": [[-0.0, 2.471171, 7.0], [-0.0, 0.0, 8.828595], [2.140097, 1.235586, 10.579722]]}}, "second": {"name": "GeH", "formula": "GeH", "structure_type": "a honeycomb capped on both sides", "edges_against_the_facing_vacuum_eV": {"r2SCAN": {"valence": -5.007, "conduction": -3.434}, "HSE06": {"valence": -5.224, "conduction": -3.176}, "HSE06_with_spin_orbit_shift": {"valence": -5.13, "conduction": -3.178}}, "edges_in_this_cell's_zone": ["Γ", "Γ"], "gap_eV": 1.952, "least_direct_gap_eV": 1.952, "vacuum_rise_from_far_to_facing_side_eV": -0.0, "before_relaxing": {"symbols": ["H", "Ge", "Ge", "H"], "cell": [[4.008, 0.0, 0.0], [-2.004, 3.47103, 0.0], [0.0, 0.0, 17.656641]], "positions": [[0.0, 0.0, 7.0], [0.0, 0.0, 8.51], [-0.0, 2.31402, 9.146641], [-0.0, 2.31402, 10.656641]]}, "relaxed": {"symbols": ["H", "Ge", "Ge", "H"], "cell": [[3.999243, 0.0, 0.0], [-1.999622, 3.463446, 0.0], [0.0, 0.0, 17.814581]], "positions": [[0.0, 0.0, 7.0], [0.0, 0.0, 8.537005], [0.0, 2.308964, 9.277576], [0.0, 2.308964, 10.814581]]}}, "alignment": "type III, with the conduction edge of BiTeBr 0.57 eV below the valence edge of GeH", "barriers_from_first_into_second_eV": {"electron": 2.527, "hole": -1.8}, "stack": {"principal_strains": [[-0.0136, -0.0136], [0.0142, 0.0142]], "spacing_A": 2.524, "rigid_binding_meV_per_A2": 7.37, "rise_of_second_sheet_by_the_dipole_eV": 0.012, "before_relaxing": {"symbols": ["Br", "Bi", "Te", "Br", "Bi", "Te", "Br", "Bi", "Te", "Br", "Bi", "Te", "Br", "Bi", "Te", "Br", "Bi", "Te", "Br", "Bi", "Te", "Br", "Bi", "Te", "Br", "Bi", "Te", "Br", "Bi", "Te", "Br", "Bi", "Te", "Br", "Bi", "Te", "H", "Ge", "Ge", "H", "H", "Ge", "Ge", "H", "H", "Ge", "Ge", "H", "H", "Ge", "Ge", "H", "H", "Ge", "Ge", "H", "H", "Ge", "Ge", "H", "H", "Ge", "Ge", "H", "H", "Ge", "Ge", "H", "H", "Ge", "Ge", "H", "H", "Ge", "Ge", "H", "H", "Ge", "Ge", "H", "H", "Ge", "Ge", "H", "H", "Ge", "Ge", "H"], "cell": [[14.624671, 0.0, 0.0], [7.312335, 12.665337, 0.0], [0.0, 0.0, 24.148303]], "positions": [[6.093613, 6.332669, 10.579722], [3.656168, 6.332669, 8.751127], [4.874891, 4.221779, 7.0], [9.74978, 8.443558, 10.579722], [7.312336, 8.443558, 8.751127], [8.531058, 6.332669, 7.0], [13.405948, 10.554448, 10.579722], [10.968503, 10.554448, 8.751127], [12.187226, 8.443558, 7.0], [2.437445, 0.0, 10.579722], [0.0, 0.0, 8.751127], [8.531058, 10.554448, 7.0], [6.093613, 2.11089, 10.579722], [3.656168, 2.11089, 8.751127], [4.874891, 0.0, 7.0], [9.74978, 4.221779, 10.579722], [7.312336, 4.221779, 8.751127], [8.531058, 2.11089, 7.0], [13.405948, 6.332669, 10.579722], [10.968503, 6.332669, 8.751127], [12.187226, 4.221779, 7.0], [17.062116, 8.443558, 10.579722], [14.624671, 8.443558, 8.751127], [15.843394, 6.332669, 7.0], [6.093613, 10.554448, 10.579722], [18.280839, 10.554448, 8.751127], [4.874891, 8.443558, 7.0], [9.74978, 0.0, 10.579722], [7.312336, 0.0, 8.751127], [15.843394, 10.554448, 7.0], [13.405948, 2.11089, 10.579722], [10.968503, 2.11089, 8.751127], [12.187226, 0.0, 7.0], [2.437445, 4.221779, 10.579722], [14.624671, 4.221779, 8.751127], [1.218723, 2.11089, 7.0], [18.309595, 11.86108, 17.148303], [18.309595, 11.86108, 15.611298], [16.622133, 10.237319, 14.870727], [16.622133, 10.237319, 13.333722], [17.18462, 7.964054, 17.148303], [17.18462, 7.964054, 15.611298], [15.497158, 6.340293, 14.870727], [15.497158, 6.340293, 13.333722], [16.059646, 4.067027, 17.148303], [16.059646, 4.067027, 15.611298], [14.372183, 2.443266, 14.870727], [14.372183, 2.443266, 13.333722], [14.372184, 10.886824, 17.148303], [14.372184, 10.886824, 15.611298], [12.684721, 9.263063, 14.870727], [12.684721, 9.263063, 13.333722], [13.247209, 6.989797, 17.148303], [13.247209, 6.989797, 15.611298], [11.559747, 5.366036, 14.870727], [11.559747, 5.366036, 13.333722], [12.122234, 3.09277, 17.148303], [12.122234, 3.09277, 15.611298], [10.434772, 1.469009, 14.870727], [10.434772, 1.469009, 13.333722], [10.434772, 9.912567, 17.148303], [10.434772, 9.912567, 15.611298], [8.74731, 8.288806, 14.870727], [8.74731, 8.288806, 13.333722], [9.309798, 6.01554, 17.148303], [9.309798, 6.01554, 15.611298], [7.622335, 4.391779, 14.870727], [7.622335, 4.391779, 13.333722], [8.184823, 2.118513, 17.148303], [8.184823, 2.118513, 15.611298], [6.497361, 0.494752, 14.870727], [6.497361, 0.494752, 13.333722], [6.497361, 8.93831, 17.148303], [6.497361, 8.93831, 15.611298], [4.809899, 7.314549, 14.870727], [4.809899, 7.314549, 13.333722], [5.372386, 5.041283, 17.148303], [5.372386, 5.041283, 15.611298], [3.684924, 3.417523, 14.870727], [3.684924, 3.417523, 13.333722], [4.247411, 1.144257, 17.148303], [4.247411, 1.144257, 15.611298], [9.872285, 12.185833, 14.870727], [9.872285, 12.185833, 13.333722], [0.31, 0.17, 17.148303], [0.31, 0.17, 15.611298], [20.559544, 11.211576, 14.870727], [20.559544, 11.211576, 13.333722]]}, "relaxed": {"symbols": ["Br", "Bi", "Te", "Br", "Bi", "Te", "Br", "Bi", "Te", "Br", "Bi", "Te", "Br", "Bi", "Te", "Br", "Bi", "Te", "Br", "Bi", "Te", "Br", "Bi", "Te", "Br", "Bi", "Te", "Br", "Bi", "Te", "Br", "Bi", "Te", "Br", "Bi", "Te", "H", "Ge", "Ge", "H", "H", "Ge", "Ge", "H", "H", "Ge", "Ge", "H", "H", "Ge", "Ge", "H", "H", "Ge", "Ge", "H", "H", "Ge", "Ge", "H", "H", "Ge", "Ge", "H", "H", "Ge", "Ge", "H", "H", "Ge", "Ge", "H", "H", "Ge", "Ge", "H", "H", "Ge", "Ge", "H", "H", "Ge", "Ge", "H", "H", "Ge", "Ge", "H"], "cell": [[14.624671, 0.0, 0.0], [7.312335, 12.665337, 0.0], [0.0, 0.0, 24.069642]], "positions": [[6.188922, 6.277493, 10.705108], [3.716007, 6.286175, 8.881052], [4.922985, 4.198172, 7.066829], [9.843315, 8.400609, 10.686589], [7.380962, 8.388566, 8.832144], [8.604063, 6.285555, 7.049631], [13.467793, 10.560216, 10.719468], [11.029224, 10.519047, 8.841218], [12.266657, 8.394742, 7.097786], [2.483259, -0.02065, 10.670614], [0.047666, -0.049712, 8.824587], [8.597714, 10.506399, 7.060255], [6.135887, 2.113444, 10.696151], [3.707125, 2.079911, 8.834867], [4.926864, -0.029996, 7.06424], [9.798965, 4.155404, 10.703304], [7.371803, 4.178514, 8.82717], [8.574667, 2.062752, 7.043426], [13.439255, 6.284504, 10.733347], [11.022702, 6.278498, 8.849936], [12.23904, 4.168243, 7.067678], [17.133372, 8.380729, 10.749174], [14.678539, 8.40207, 8.907284], [15.893672, 6.298794, 7.120924], [6.172493, 10.477515, 10.682212], [18.333908, 10.501502, 8.868671], [4.925007, 8.389482, 7.088955], [9.78498, -0.060208, 10.704541], [7.362233, -0.029846, 8.847885], [15.888374, 10.498676, 7.105781], [13.412233, 2.032481, 10.684747], [11.006461, 2.05849, 8.829576], [12.223656, -0.068179, 7.066256], [2.456326, 4.182945, 10.71054], [14.663044, 4.17307, 8.86585], [1.259198, 2.081132, 7.070331], [18.124882, 11.940388, 17.007878], [18.238558, 11.910187, 15.474926], [16.581936, 10.283364, 14.685502], [16.587092, 10.324182, 13.149329], [17.116512, 8.009288, 16.925372], [17.13898, 8.004571, 15.387922], [15.472426, 6.360106, 14.674643], [15.492839, 6.315425, 13.13844], [16.083182, 4.212266, 17.026871], [16.04908, 4.122982, 15.492702], [14.365537, 2.458947, 14.871923], [14.438071, 2.362011, 13.340723], [14.362559, 10.896775, 16.966401], [14.333552, 10.903703, 15.429209], [12.616326, 9.284935, 14.763951], [12.514473, 9.301041, 13.230932], [13.238839, 6.951691, 16.936179], [13.219727, 7.0002, 15.399388], [11.526688, 5.392183, 14.668907], [11.538518, 5.372905, 13.132569], [12.00888, 3.18075, 16.986629], [12.080232, 3.138161, 15.451364], [10.417909, 1.509244, 14.692038], [10.48739, 1.506118, 13.157404], [10.452598, 9.821945, 17.145928], [10.402956, 9.909123, 15.61276], [8.688524, 8.340618, 14.834133], [8.656136, 8.445388, 13.302321], [9.266218, 5.928131, 16.922525], [9.268741, 6.023122, 15.387294], [7.580547, 4.425951, 14.612243], [7.569668, 4.441399, 13.075777], [8.144649, 2.197607, 16.881696], [8.145542, 2.156785, 15.343745], [6.440984, 0.505851, 14.720345], [6.353204, 0.466805, 13.186982], [6.385212, 8.887476, 17.094047], [6.434891, 8.961842, 15.559909], [4.776928, 7.371435, 14.709089], [4.818613, 7.445194, 13.174786], [5.414203, 5.100862, 16.920078], [5.352261, 5.083536, 15.383377], [3.659169, 3.422177, 14.773218], [3.648794, 3.332948, 13.239818], [4.343423, 1.230493, 17.096693], [4.241248, 1.177749, 15.564182], [9.823929, 12.204778, 14.983297], [9.76205, 12.186448, 13.449126], [0.236397, 0.250386, 17.240776], [0.268774, 0.21543, 15.705721], [20.536057, 11.269728, 14.917215], [20.623646, 11.330548, 13.385275]]}}, "notes_on_the_results": {"warnings": ["Whatever its alignment is said to be, the junction has next to no gap, by HSE06's or r²SCAN's edges or at the k-points of the strained stack. Electrons can then cross between the sheets, which the stack's coarse k-mesh counts badly, so the dipole, the barriers and the type of alignment are unreliable.", "In this cell GeH ripples by 0.4 Å from crest to trough, in r²SCAN+rVV10. The spacing is between the faces' mean heights, and the binding is against the sheets held in that shape."]}, "run_times": ["HSE06 bands of a free sheet in our DFT code, on 12×12 k-points (3 atoms): 24 s on 16 vCPUs (Intel Xeon).", "HSE06 bands of a free sheet with spin–orbit coupling in our DFT code, on 12×12 k-points (3 atoms): 322 s on 16 vCPUs (AMD EPYC).", "r²SCAN bands of a free sheet with spin–orbit coupling in our DFT code, on 24×24 k-points (3 atoms): 55 s on 16 vCPUs (Intel Xeon).", "relaxation in r²SCAN+rVV10, in our DFT code (88 atoms): 165 s on 16 vCPUs (Intel Xeon).", "single point in r²SCAN+rVV10, in our DFT code, 3 runs (36 to 88 atoms): 18 to 43 s each on 16 vCPUs (AMD EPYC, Intel Xeon)."]}